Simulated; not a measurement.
{"formula": "CaPt4In6", "space_group": "P-6m2", "property": "optical response and colour of a metal", "method": {"name": "r²SCAN", "program": "dft", "known_error": "In our tests on 21 metals, its reflectance near 633 nm missed the measured one by 4 percentage points in the median, but by 19 to 28 in copper, TiN and AuAl₂, and in an earlier test by 38 in VN."}, "notes": ["The spectrum is that of independent particles, without local fields or spin–orbit coupling. The free electrons' damping isn't calculated, but taken as 0.1 eV. The transitions between bands are smeared by 0.1 eV, and their lifetimes, which would smooth peaks and dips, are left out.", "A reflectance is a flat surface's at normal incidence, and the colour is that of its mirror reflection in daylight. They and ε are means over polarisations. The film is free-standing and has that mean ε, and the sunlight is AM1.5G. The sphere is far smaller than the wavelength, and a value for a range is a mean over photon energy.", "The lowest plasmon is taken as the first energy at which ε₁ rises through zero with an ε₂ under 2, or under 5 if that zero is sharp. The strongest peak of energy loss can lie far higher. Over 8 eV ε₁ often grazes zero, so the plasmon can be many eV wide, and another zero could have counted. Its energy hasn't been tested against measurement."], "caution": "The crystal's structure or ground state is in some doubt; see the notes after the results.", "values": {"unscreened_plasma_energy_of_free_electrons_eV": 5.04, "least_unscreened_plasma_energy_over_polarisations_eV": 4.0, "polarisation_of_plasmon_and_onset": "along c", "lowest_plasmon_eV": 11.78, "interband_onset_eV": null, "reflectance_percent": {"450 nm": 49, "550 nm": 66, "633 nm": 71, "650 nm": 71}, "permittivity_at_633_nm": {"ε1": -13, "ε2": 15}, "interband_ε2": {"0.5 eV": 99, "0.75 eV": 67, "1 eV": 40, "1.25 eV": 41, "1.5 eV": 21, "2 eV": 14, "3 eV": 9.8, "5 eV": 6.2}, "plasmonic_quality_−ε1/ε2_at_633_nm": 0.86, "colour_CIELAB": {"L*": 85, "a*": -1, "b*": 15, "C*": 15}, "sunlight_absorbed_by_an_opaque_piece_percent": 30, "daylight_through_a_10_nm_film_percent": 32, "width_of_hyperbolic_range_eV": 0.0, "absorption_of_a_small_sphere_in_water_um2_per_um3": {"400 to 700 nm": 23, "700 to 1350 nm": 3.4}, "mean_interband_ε2_from_800_to_2500_nm": 50}, "structure": {"cell": {"a": 7.833, "c": 4.309}, "sites": [["Ca", "1a", 0, 0, 0], ["Pt", "1c", "1/3", "2/3", 0], ["Pt", "3k", 0.7936, 0.2064, 0.5], ["In", "3j", 0.5334, 0.4666, 0], ["In", "3k", 0.1924, 0.8076, 0.5]], "relaxed_in": "r²SCAN", "starting_structure": "a guess, made by putting other elements into a known structure and scaling its cell"}, "ground_state": {"method": "r²SCAN", "program": "dft", "energy_above_hull_meV_per_atom": 41, "magnetic_order": "none"}, "notes_on_the_results": {"notes": ["The free electrons' plasma energy is 5.04 eV (4.0 across c and 6.7 along c). The plasmon is given for light polarised along c, where the crystal conducts best. That polarisation's ε₁ first rises through zero at 2.99 eV, but with an ε₂ of 6.5 that is too damped to count as a plasmon. The lowest zero that is sharp, or has little loss, is the plasmon at 11.78 eV.", "For light polarised along c, the ε₂ of the transitions between bands is already over 1 at 0.3 eV, the lowest energy that is looked at, so no onset is given. A clear window, in which it stays under 1 just above the plasmon, is looked for only where the plasmon lies under 5 eV.", "At 633 nm, by axis, ε is −11 + 18i across c and −15 + 8.5i along c. Depending on the polarisation, it reflects 67% across c and 80% along c, a contrast of 13 points.", "The absorption of a small sphere of it in water has no strong, clear peak between 0.5 and 5 eV, but rises to 81 μm² per μm³ by 5 eV. The sphere's plasmon needs ε₁ near −3.5 and a small ε₂.", "From 3.00 eV to 3.62 eV, ε₁ is negative for one polarisation and positive for another. But to count as hyperbolic it has to be larger in size than ε₂ in both, and no such range is 0.05 eV wide. Within that stretch it comes nearest at 3.20 eV, where ε is −3.9 + 9.7i across c and 1.7 + 7.7i along c.", "The remaining notes are on the crystal's structure and ground state.", "Another structure of this formula, one from Alexandria in space group I-42m, lies 16 meV per atom below the crystal."]}, "run_times": {"this_property": ["r²SCAN single point with independent-particle optics (11 atoms, 360 k-points, 174 bands, k·p interpolation between the k-points): 3.8 min on 4 vCPUs (Intel Xeon)."]}}